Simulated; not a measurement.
{"title": "A matched pair for the selective deposition of HfO₂: HfCp(NMe₂)₃, with Hthd as the inhibitor, on Cu(111) and on SiO₂", "precursor": "HfCp(NMe₂)₃ [(cyclopentadienyl)tris(dimethylamido)hafnium]", "inhibitor": "Hthd [2,2,6,6-tetramethyl-3,5-heptanedione (enol)]", "co-reactant": "H₂O [water]", "series": ["Selective deposition: HfCp(NMe₂)₃ [(cyclopentadienyl)tris(dimethylamido)hafnium], after each inhibitor, on two surfaces. The first is bare Cu(111), and the second is amorphous SiO₂ with 4.1 OH per nm²"], "method": "Plane-wave PAW DFT, on periodic slabs. Learned potentials quenched any glass and proposed the poses and paths, and r²SCAN+rVV10 refined the lowest, so it gives the structures, bond lengths and charges. The other functionals' energies are single points on those structures, with hybrids only where the slab has a gap. A lower pose or path may exist, and only a few sorts of first reaction were searched. On a layer those were up to three sorts at what is left of the surface, and one attack on the inhibitor.", "known_errors": "Such calculations failed our test of whether they predict a measured selectivity. A kinetic rule, which we fixed beforehand, turned their energies into a call of growth on one surface, on the other, or with no selectivity. It was right for 22 of 50 published cases (44%), where always saying “no selectivity” is right for 25. Of the 25 selective cases it got 6 and had 3 backwards, and it called 9 of the other 25 selective. Where all the functionals agreed it was right for 19 of 38. On 24 further cases it got 11, as does that same guess. This tests the slabs, the energies and that rule together, and says nothing of any one energy's accuracy. The simpler comparisons of rates that are given here weren't tested themselves, and neither they nor the methods' agreement should be read as a forecast of whether or where a film grows. Each surface is one small, ideal patch, which is taken to stay as it is. A rate is that of the most reactive site that was found, however scarce, so a face with few such sites can seem as reactive as one with many. Steps, grain boundaries, dirt, later reactions, the precursor's decomposition in the gas and the growth of nuclei are left out, so a ratio of first steps' rates isn't a film's selectivity. This method's transition states missed our check against measurements: r²SCAN+rVV10 put 18 of 19, mostly of small molecules on silicon and metals, lower against the gas than experiments do, and was off by 0.38 eV on average (76% of their mean size, or 3.7 decades in a rate at 250 °C), and rev-vdW-DF2 by 0.30 eV (59%). A second check judged r²SCAN+rVV10's mean errors by pass marks that we fixed beforehand. Its measurements are mostly of small molecules, and its desorptions mostly of weakly bound ones, near 200 K. The 55 free-energy barriers to desorption from metals were 22% off, mostly too high, which passes, but is no better than guessing one value for all (rev-vdW-DF2 was 30% off, mostly too low, and misses). Without Au and Ag r²SCAN+rVV10's error is 32%, which would miss. The 31 on bare oxides and graphite were 18% off, which passes (rev-vdW-DF2 was 29% off, and misses). The 20 prefactors of desorption were 1.5 decades off, mostly too high, which only just passes, but is no better than guessing one value for all. The 16 free-energy barriers to a first reaction on metals were 26% off, mostly too low, which misses (rev-vdW-DF2 was 26% off, mostly too low, and misses). The 14 free-energy barriers to a layer's decomposition on metals were 51% off, mostly too high, which misses, and is no better than guessing one value for all (rev-vdW-DF2 was 50% off, and misses). The worst was four times too high, in a perfect layer that left its fragments no free site, and 3 more layers gave no value. The 10 chances that a precursor reacts at a collision were 4.2 decades off, too high in 8, which misses, and is no better than guessing one value for all (rev-vdW-DF2 was 4.0 decades off, too high in 8, and misses). About half of those references are our estimates from the dose that saturates a face, whereas the calculation is for its best site. The 12 chances that H₂ or CH₄ reacts at a collision with a metal were 1.6 decades off, too high in 12, which passes (rev-vdW-DF2 was 1.0 decades off, too high in 10, and passes). The 43 full layers' densities were 27% off, which misses. On metals the outcome was right for 42 of 43 molecules that react on heating, and 18 of 27 that leave whole, which misses. Another 5 of its slowest cases hadn't ended. No rate was checked for a precursor of Mo, Ru or Hf, on a native oxide, or for any precursor on a layer. The SiO₂ slab isn't in its lowest form. The values here count from the slab as it was prepared, unless they say otherwise.", "definitions": "Energies are electronic ones, in eV, with no zero-point term. A binding energy, a top and a reaction energy count from the surface and the molecule apart, and are negative where they lie lower. A reaction's top is its highest saddle, or what stands in for one, and its products may lie higher still. Its barrier is that top above the whole molecule's bound state, as it's given. No barrier was searched between that state and the gas or a path's start, so the desorption barrier is taken as the binding's size. A reaction's values are those of the site where its path was followed, and its product may lie lower at another. A table of the fastest reaction's rates takes each method's own fastest at each temperature. But on a layer each reaction's way in from the gas was followed too, and gives the top where it's the harder step. A layer's loss counts from the intact layer, with any co-reactant apart. It's that of one of the better-held molecules, so a weaker one may go sooner, and the last ones later. A method that has no value for it is given r²SCAN+rVV10's in the fates. Those and the uptakes are a freshly dosed layer's, before any co-reactant. A star marks what is bound to the surface, and ·H a molecule or ligand that has taken up a hydrogen.", "rates": {"about": "Rates are by transition-state theory, from each named method's energies on r²SCAN+rVV10's structures, with a value for each temperature. The spread is the range of the methods' logarithms. rev-vdW-DF2 and optB88-vdW are close kin, so their agreement shows little. Gases are ideal, with their translation, rigid rotation, symmetry number and spin. Calculated vibrations are r²SCAN+rVV10's harmonic ones, of the whole molecule and of the surface's light atoms that it engages. A small imaginary one counts as real, and any under 50 cm⁻¹ is raised to that. Estimated vibrations come from a rule of ours, which turns a gas's rigid motions into soft vibrations and is fitted to calculated ones, so their prefactors are only typical ones. On 919 calculated states, most of them outside that fit, it misses the free energy's thermal part by 12% on average (about 13-fold in a rate at 280 °C), and by far more with bulky ligands, so it's shifted to match a like calculated state where there is one. For a bulky precursor that is bonded or reacting on an insulator's layer, that shift instead comes from fits of ours to how tightly its structure is held, made on about 4,000 calculated states. With each face left out in turn, they miss those states' thermal part by 5% on average (about threefold in a rate at 250 °C). They're less sure in the most crowded states, and at a top that is no saddle. On a conductor's layer the same fits are used, and are less sure, since they were made on insulators. They're corrected there by half of their mean miss on the clean face, for that precursor or else for others. Every site is taken to cover 0.2 nm², to match the calculated one, to ignore its neighbours and to trap each molecule that strikes it while it's empty. Desorption follows from that by detailed balance. “At once” marks a constant over kT/h, about 10¹³ s⁻¹, where this theory fails and no spread is given. A reaction's rate is how fast an unreacted site is converted for good, if that were its only reaction. A product can fall back until its by-product leaves, or until a further step uses it up, which is assumed to take a second. Only the time that a site spends unreacted is counted, so a rate can exceed that step's. A reaction with no barrier, whose product lies below the bound molecule, is taken straight from the gas, with no wait as that molecule, so its rate is an upper limit. A layer's group that leaves as a molecule counts as lost only once it's in the gas. An H atom that splits off an arriving molecule on a metal is assumed not to return. The rate includes the wait for a molecule, so it can't exceed the collisions, and methods that all reach that limit may still differ on the barrier. Tunnelling, other conformers and a weakly bound molecule's free gliding are left out, so the spread isn't the whole error. These are single steps on an ideal face, and not rates of growth.", "celsius": [150, 250, 350], "pressures_Pa": {"precursor": 10, "inhibitor": 100, "co-reactant": 100}}, "surfaces": {"Cu(111)": {"is": "bare Cu(111)", "work_function_eV": {"r²SCAN+rVV10": 4.93}}, "SiO₂": {"is": "amorphous SiO₂ with 4.1 OH per nm²", "note": "This is one patch of 1.5 nm² of one glass, whose sites differ from each other and from other patches'. It has strained small rings, and hollows about 5 Å deep.", "slab's_band_edges_from_the_vacuum_eV": {"r²SCAN+rVV10": {"highest_filled": -8.15, "lowest_empty": -1.93}, "HSE06-D3(BJ)": {"highest_filled": -9.09, "lowest_empty": -1.75}}}}, "precursor_on_the_clean_surfaces": {"Cu(111)": {"cell": "0.88 nm², 64 atoms before the gas, 4×4 k-points and 510 eV", "doubts": ["Some of these results are doubtful; see the notes after them."], "whole_molecule": {"held_by": "3 bonds between its N and the face's Cu and 3 bonds between its Hf and the face's Cu", "shortest_distances_Å": {"its N to the face's Cu": 2.24, "its Hf to the face's Cu": 3.09}, "its_most_stretched_bond": "Hf–N, by 4%", "bader_charge_of_the_bound_molecule_e": 0.0, "binding_energy_eV": {"r²SCAN+rVV10": -1.37, "rev-vdW-DF2": -0.8, "optB88-vdW": -1.01, "spread": "0.57 eV (42%)"}, "vibrations": "calculated", "desorption": {"log10_prefactor_per_second_at_250_C": 21.4, "log10_rate_constant_per_second": {"r²SCAN+rVV10": [5.9, 8.9, 10.8], "rev-vdW-DF2": [12.6, "at once", "at once"], "optB88-vdW": [10.1, 12.3, "at once"], "spread": [6.7, null, null]}}}, "fastest_reaction_by_r²SCAN+rVV10_at_250_C": {"equation": "HfCp(NMe₂)₃ → C₁₁H₂₂HfN₃* + H*, by C–H scission", "doubts": ["Some of these results are doubtful; see the notes after them."], "sort": "scission of one of its C–H bonds", "lengths_at_its_top_Å": {"C–H, parting": 1.83}, "bader_charge_of_the_gas's_atoms_at_its_end_e": 0.03, "reaction_energy_eV": {"r²SCAN+rVV10": -0.87, "rev-vdW-DF2": -0.5, "optB88-vdW": -0.7, "spread": "0.37 eV (43%)"}, "vibrations": "calculated", "log10_prefactor_per_second_at_250_C": 15.0, "notes_on_the_results": {"doubts": ["By r²SCAN+rVV10 at 250 °C its H could return within a second, so its rate holds only if that H is carried off."]}}, "other_reactions": [{"equation": "HfCp(NMe₂)₃ → Hf(C₅H₅)(NMe₂)₂* + NMe₂*", "doubts": ["Some of these results are doubtful; see the notes after them."], "r²SCAN+rVV10": {"reaction_energy_eV": -1.3}, "notes_on_the_results": {"doubts": ["At 250 °C its product mostly falls back.", "On its path the molecule comes near its periodic image, so the values include that contact."]}}, {"equation": "HfCp(NMe₂)₃ → Hf(NMe₂)₃* + C₅H₅*", "doubts": ["Some of these results are doubtful; see the notes after them."], "r²SCAN+rVV10": {"reaction_energy_eV": -1.75}, "notes_on_the_results": {"doubts": ["Another proposed path, which might be lower, came to nothing in DFT.", "On its path the molecule comes near its periodic image, so the values include that contact.", "Its reaction energy is that of a lower form of the product, to which no way was calculated."]}}], "notes_on_the_results": {"doubts": ["The bound molecule comes within 2.3 Å of its periodic image, so its energy includes that contact."]}}, "SiO₂": {"cell": "1.45 nm², 101 atoms before the gas, 1×1 k-points and 540 eV", "doubts": ["Some of these results are doubtful; see the notes after them."], "whole_molecule": {"held_by": "1 hydrogen bond between its N and the face's H", "shortest_distances_Å": {"its N to the face's H": 1.6}, "its_most_stretched_bond": "Hf–N, by 5%", "bader_charge_of_the_bound_molecule_e": 0.15, "binding_energy_eV": {"r²SCAN+rVV10": -1.3, "rev-vdW-DF2": -1.15, "optB88-vdW": -1.51, "HSE06-D3(BJ)": -1.37, "ωB97M-V": -1.32, "spread": "0.36 eV (28%)"}, "vibrations": "calculated", "desorption": {"log10_prefactor_per_second_at_250_C": 20.6, "log10_rate_constant_per_second": {"r²SCAN+rVV10": [6.2, 9.0, 10.9], "rev-vdW-DF2": [8.0, 10.4, 12.0], "optB88-vdW": [3.7, 6.9, 9.1], "HSE06-D3(BJ)": [5.4, 8.3, 10.3], "ωB97M-V": [6.0, 8.8, 10.7], "spread": [4.3, 3.5, 2.9]}}}, "fastest_reaction_by_r²SCAN+rVV10_at_250_C": {"equation": "O–H* + HfCp(NMe₂)₃ → O–Hf(C₅H₅)(NMe₂)₂* + HNMe₂", "sort": "exchange of its NMe₂ with the face's O–H", "lengths_at_its_top_Å": {"O–H, parting": 1.85, "H–N, forming": 1.02, "Hf–O, forming": 2.92}, "reaction_energy_with_the_by_product_in_the_gas_eV": {"r²SCAN+rVV10": -1.74, "rev-vdW-DF2": -1.66, "optB88-vdW": -1.95, "HSE06-D3(BJ)": -1.9, "ωB97M-V": -1.85, "spread": "0.29 eV (17%)"}, "desorption_barrier_of_the_by_product_eV": {"r²SCAN+rVV10": 0.58, "rev-vdW-DF2": 0.46, "optB88-vdW": 0.57, "HSE06-D3(BJ)": 0.44, "ωB97M-V": 0.62, "spread": "0.18 eV (31%)"}, "vibrations": "calculated"}, "other_reactions": [{"equation": "O–H* + HfCp(NMe₂)₃ → O–Hf(NMe₂)₃* + CpH", "doubts": ["Some of these results are doubtful; see the notes after them."], "r²SCAN+rVV10": {"reaction_energy_with_the_by_product_in_the_gas_eV": -0.67}, "notes_on_the_results": {"doubts": ["Another proposed path, which might be lower, came to nothing in DFT."]}}], "notes_on_the_results": {"doubts": ["One of its paths starts from a minimum at about -1.8 eV in r²SCAN+rVV10, which lies below the bound molecule but wasn't counted as whole. A molecule that settles there is held more firmly, and may face higher barriers, than is given."]}}}, "inhibitor_on_the_clean_surfaces": {"Cu(111)": {"cell": "1.48 nm², 108 atoms before the gas, 3×3 k-points and 540 eV", "whole_molecule": {"held_by": "no bond or hydrogen bond, going by distances", "shortest_distances_Å": {"its O to the face's Cu": 2.36}, "bader_charge_of_the_bound_molecule_e": -0.08, "binding_energy_eV": {"r²SCAN+rVV10": -1.01, "rev-vdW-DF2": -0.69, "optB88-vdW": -0.93, "spread": "0.32 eV (32%)"}, "vibrations": "calculated", "desorption": {"log10_prefactor_per_second_at_250_C": 17.1, "log10_rate_constant_per_second": {"r²SCAN+rVV10": [5.8, 8.0, 9.5], "rev-vdW-DF2": [9.6, 11.1, 12.0], "optB88-vdW": [6.7, 8.7, 10.1], "spread": [3.8, 3.1, 2.5]}}}, "fastest_reaction_by_r²SCAN+rVV10_at_250_C": {"equation": "Hthd → thd* + H*, by O–H scission", "doubts": ["Some of these results are doubtful; see the notes after them."], "sort": "scission of its O–H bond", "lengths_at_its_top_Å": {"O–H, parting": 1.37}, "bader_charge_of_the_gas's_atoms_at_its_end_e": -1.08, "reaction_energy_eV": {"r²SCAN+rVV10": -1.32, "rev-vdW-DF2": -0.55, "optB88-vdW": -0.76, "spread": "0.77 eV (58%)"}, "vibrations": "calculated", "log10_prefactor_per_second_at_250_C": 13.2, "notes_on_the_results": {"doubts": ["By r²SCAN+rVV10 at 250 °C its H could return within a second, so its rate holds only if that H is carried off."]}}, "other_reactions": [{"equation": "Hthd → C₁₁H₁₉O₂* + H*, by C–H scission", "r²SCAN+rVV10": {"reaction_energy_eV": -0.39}}]}, "SiO₂": {"cell": "1.45 nm², 101 atoms before the gas, 1×1 k-points and 540 eV", "whole_molecule": {"held_by": "1 hydrogen bond between its O and the face's H", "shortest_distances_Å": {"its O to the face's H": 1.71}, "bader_charge_of_the_bound_molecule_e": 0.04, "binding_energy_eV": {"r²SCAN+rVV10": -1.26, "rev-vdW-DF2": -1.15, "optB88-vdW": -1.53, "HSE06-D3(BJ)": -1.34, "ωB97M-V": -1.33, "spread": "0.38 eV (30%)"}, "vibrations": "calculated", "desorption": {"log10_prefactor_per_second_at_250_C": 18.5, "log10_rate_constant_per_second": {"r²SCAN+rVV10": [4.9, 7.5, 9.3], "rev-vdW-DF2": [6.2, 8.6, 10.2], "optB88-vdW": [1.7, 5.0, 7.1], "HSE06-D3(BJ)": [3.9, 6.7, 8.6], "ωB97M-V": [4.2, 6.9, 8.8], "spread": [4.5, 3.6, 3.1]}}}, "fastest_reaction_by_r²SCAN+rVV10_at_250_C": {"equation": "OH* + Hthd → thd* + H₂O", "sort": "condensation of its O–H with the face's O–H group", "lengths_at_its_top_Å": {"O–H, parting": 1.55, "Si–O, parting": 2.01, "H–O, forming": 1.0, "Si–O, forming": 1.68}, "reaction_energy_with_the_by_product_in_the_gas_eV": {"r²SCAN+rVV10": -0.17, "rev-vdW-DF2": -0.11, "optB88-vdW": -0.48, "HSE06-D3(BJ)": -0.32, "ωB97M-V": -0.36, "spread": "0.37 eV (218%)"}, "the_same_with_the_product_settled_to_a_lower_form_which_the_rates_do_not_use_eV": {"r²SCAN+rVV10": -0.32, "rev-vdW-DF2": -0.19, "optB88-vdW": -0.5, "HSE06-D3(BJ)": -0.35, "ωB97M-V": -0.47, "spread": "0.31 eV (97%)"}, "desorption_barrier_of_the_by_product_eV": {"r²SCAN+rVV10": 0.44, "rev-vdW-DF2": 0.34, "optB88-vdW": 0.41, "HSE06-D3(BJ)": 0.35, "ωB97M-V": 0.4, "spread": "0.10 eV (23%)"}, "vibrations": "calculated", "log10_prefactor_per_second_at_250_C": 12.0}, "other_reactions": [{"equation": "Hthd → thd* + H*, by O–H scission, opening one of the face's Si–O bonds", "doubts": ["Some of these results are doubtful; see the notes after them."], "r²SCAN+rVV10": {"reaction_energy_eV": -0.61}, "notes_on_the_results": {"doubts": ["At 250 °C its product mostly falls back.", "Its reaction energy is that of a lower form of the product, to which no way was calculated."]}}]}}, "inhibitor_layers": {"Cu(111)": {"form": "a layer of C₁₁H₁₉O₂ from Hthd, held by O–Cu bonds (Hthd → C₁₁H₁₉O₂* + ½ H₂)", "molecules_in_the_cell": 2, "molecules_per_nm2": 1.3, "height_Å": 5.8, "bonds_to_the_face": {"O–Cu": {"for_each_molecule": 4.0, "mean_Å": 2.15}}, "share_of_the_face_hidden_from_above": 0.73, "widest_opening_from_above_Å": 2.8, "widest_opening_with_one_missing_Å": 7.9, "energy_of_adding_the_first_eV": {"r²SCAN+rVV10": -1.0, "rev-vdW-DF2": -0.41, "optB88-vdW": -0.68, "spread": "0.59 eV (59%)"}, "loss_by_H₂O": {"equation": "C₁₁H₁₉O₂* + H₂O → Hthd + OH*", "doubts": ["Some of these results are doubtful; see the notes after them."], "note": "In r²SCAN+rVV10 its top is crossed far faster than this, and the rate is set by the escape of what leaves.", "reaction_energy_with_the_by_product_adsorbed_eV": {"r²SCAN+rVV10": -0.29, "rev-vdW-DF2": -0.37, "optB88-vdW": -0.41, "spread": "0.12 eV (41%)"}, "reaction_energy_with_the_by_product_in_the_gas_eV": {"r²SCAN+rVV10": 0.67, "rev-vdW-DF2": 0.37, "optB88-vdW": 0.68, "spread": "0.31 eV (46%)"}, "vibrations": "calculated", "log10_rate_per_molecule_per_second": {"r²SCAN+rVV10": [-1.3, 0.2, 1.2], "rev-vdW-DF2": [2.3, 3.1, 3.6], "optB88-vdW": [-1.4, 0.1, 1.1], "spread": [3.7, 3.0, 2.5]}, "notes_on_the_results": {"doubts": ["This is of H₂O's binding. The face has rearranged under the bound molecule, in that 3 of its Cu–O bonds parted. The binding includes that, and no barrier to it was searched for."]}}}, "SiO₂": {"form": "a layer of C₁₁H₁₉O₂ from Hthd, held by O–Si bonds, in place of some of the face's OH (Hthd + OH* → C₁₁H₁₉O₂* + H₂O)", "doubts": ["Some of these results are doubtful; see the notes after them."], "molecules_in_the_cell": 2, "molecules_per_nm2": 1.4, "height_Å": 4.9, "bonds_to_the_face": {"O–Si": {"for_each_molecule": 1.5, "mean_Å": 1.77}}, "hydrogen_bonds": {"the face's O–H to its O": {"for_each_molecule": 0.5, "mean_Å": 1.92}}, "share_of_the_face_hidden_from_above": 0.73, "widest_opening_from_above_Å": 3.4, "widest_opening_with_one_missing_Å": 6.9, "face's_protons_left_in_the_cell": {"O–H": 4}, "energy_of_adding_the_first_eV": {"r²SCAN+rVV10": -0.32, "rev-vdW-DF2": -0.19, "optB88-vdW": -0.5, "HSE06-D3(BJ)": -0.35, "ωB97M-V": -0.46, "spread": "0.31 eV (97%)"}, "loss_by_heat": {"equation": "C₁₁H₁₉O₂* + H* → Hthd", "doubts": ["Some of these results are doubtful; see the notes after them."], "note": "In r²SCAN+rVV10 its top is crossed far faster than this, and the rate is set by the escape of what leaves.", "reaction_energy_with_the_by_product_adsorbed_eV": {"r²SCAN+rVV10": 2.35, "rev-vdW-DF2": 2.04, "optB88-vdW": 2.09, "HSE06-D3(BJ)": 2.39, "ωB97M-V": 2.34, "spread": "0.35 eV (15%)"}, "reaction_energy_with_the_by_product_in_the_gas_eV": {"r²SCAN+rVV10": 3.46, "rev-vdW-DF2": 3.07, "optB88-vdW": 3.61, "HSE06-D3(BJ)": 3.58, "ωB97M-V": 3.58, "spread": "0.54 eV (16%)"}, "vibrations": "calculated", "log10_rate_per_molecule_per_second": {"r²SCAN+rVV10": [-21.0, -13.5, -8.4], "rev-vdW-DF2": [-16.4, -9.7, -5.3], "optB88-vdW": [-22.9, -14.9, -9.6], "HSE06-D3(BJ)": [-22.5, -14.6, -9.4], "ωB97M-V": [-22.5, -14.6, -9.4], "spread": [6.5, 5.2, 4.3]}, "notes_on_the_results": {"doubts": ["The layer is crowded, in that its weakest molecule gains up to 0.5 eV less than a lone one in r²SCAN+rVV10. Any one molecule's loss can relieve that, so a fast loss may only thin the layer."]}}, "loss_by_H₂O": {"equation": "C₁₁H₁₉O₂* + H₂O → Hthd + OH*", "doubts": ["Some of these results are doubtful; see the notes after them."], "reaction_energy_with_the_by_product_in_the_gas_eV": {"r²SCAN+rVV10": 0.34, "rev-vdW-DF2": 0.3, "optB88-vdW": 0.72, "HSE06-D3(BJ)": 0.48, "ωB97M-V": 0.57, "spread": "0.42 eV (124%)"}, "vibrations": "calculated", "log10_rate_per_molecule_per_second": {"r²SCAN+rVV10": [-7.2, -5.5, -4.4], "rev-vdW-DF2": [-7.6, -5.9, -4.7], "optB88-vdW": [-7.4, -5.8, -4.6], "HSE06-D3(BJ)": [-8.9, -7.0, -5.6], "ωB97M-V": [-9.5, -7.4, -6.0], "spread": [2.3, 1.9, 1.6]}, "notes_on_the_results": {"doubts": ["The layer is crowded, in that its weakest molecule gains up to 0.5 eV less than a lone one in r²SCAN+rVV10. Any one molecule's loss can relieve that, so a fast loss may only thin the layer."]}}, "notes_on_the_results": {"doubts": ["At 200 °C, with the inhibitor at 100 Pa and what it gives off at 0.1 Pa, this layer's free energy is up to 0.2 eV a cell above that of a layer of 1 molecule, by r²SCAN+rVV10 and a lone molecule's thermal terms. So it would fill only with more of the inhibitor, or less of that gas."]}}}, "precursor_on_a_full_layer": {"Cu(111)": {"cell": "1.48 nm², with 172 atoms in the slab and its layer, 2×2 k-points and a cutoff of 540 eV", "doubts": ["Some of these results are doubtful; see the notes after them."], "not_searched": ["The clean face's reaction HfCp(NMe₂)₃ → Hf(NMe₂)₃* + C₅H₅* wasn't searched here."], "whole_molecule": {"held_by": "no bond or hydrogen bond, going by distances", "shortest_distances_Å": {"its Hf to an inhibitor's H": 3.07}, "height_of_its_Hf_above_the_undisturbed_layer's_highest_heavy_atom_Å": 0.7, "bader_charge_of_the_bound_molecule_e": -0.01, "binding_energy_eV": {"r²SCAN+rVV10": -0.97, "rev-vdW-DF2": -0.78, "optB88-vdW": -1.24, "spread": "0.46 eV (47%)"}, "vibrations": "estimated", "desorption": {"log10_prefactor_per_second_at_250_C": 19.1, "log10_rate_constant_per_second": {"r²SCAN+rVV10": [8.9, 10.9, 12.2], "rev-vdW-DF2": [11.1, 12.6, "at once"], "optB88-vdW": [5.7, 8.3, 10.0], "spread": [5.4, 4.3, null]}}}, "fastest_reaction_by_r²SCAN+rVV10_at_250_C": {"equation": "HfCp(NMe₂)₃ → C₁₁H₂₂HfN₃* + H*, by C–H scission", "doubts": ["Some of these results are doubtful; see the notes after them."], "sort": "scission of one of its C–H bonds", "lengths_at_its_top_Å": {"C–H, parting": 1.9}, "reaction_energy_eV": {"r²SCAN+rVV10": 0.14, "rev-vdW-DF2": 0.26, "optB88-vdW": -0.18, "spread": "0.44 eV (314%)"}, "vibrations": "estimated", "log10_prefactor_per_second_at_250_C": 11.4, "notes_on_the_results": {"doubts": ["By r²SCAN+rVV10 at 250 °C its H could return within a second, so its rate holds only if that H is carried off.", "Its product has a HfC₁₁H₂₂N₃ with no bond to the face or the layer. Whether that would stay wasn't calculated.", "The search moved inhibitors by up to 2.6 Å across the face, and the energies include that. No barrier to those moves was calculated, so the layer may block more than this shows."]}}, "other_reactions": [{"equation": "HfCp(NMe₂)₃ → Hf(C₅H₅)(NMe₂)₂* + NMe₂*", "doubts": ["Some of these results are doubtful; see the notes after them."], "r²SCAN+rVV10": {"reaction_energy_eV": 0.84}, "notes_on_the_results": {"doubts": ["At 250 °C its product mostly falls back.", "Its saddle wasn't followed down to the reactants and the products.", "The search moved inhibitors by up to 2.8 Å across the face, and the energies include that. No barrier to those moves was calculated, so the layer may block more than this shows."]}}], "notes_on_the_results": {"doubts": ["The search moved inhibitors by up to 2.2 Å across the face, and the energies include that. No barrier to those moves was calculated, so the layer may block more than this shows."]}}, "SiO₂": {"note": "These take the layer as given, though r²SCAN+rVV10 doesn't show it to stay at 150 °C.", "cell": "1.45 nm², with 161 atoms in the slab and its layer, 1×1 k-points and a cutoff of 540 eV", "not_searched": ["The clean face's reaction O–H* + HfCp(NMe₂)₃ → O–Hf(NMe₂)₃* + CpH wasn't searched here."], "whole_molecule": {"held_by": "no bond or hydrogen bond, going by distances", "shortest_distances_Å": {"its H to an inhibitor's H": 2.17}, "height_of_its_Hf_above_the_undisturbed_layer's_highest_heavy_atom_Å": 0.0, "bader_charge_of_the_bound_molecule_e": 0.02, "binding_energy_eV": {"r²SCAN+rVV10": -0.88, "rev-vdW-DF2": -0.79, "optB88-vdW": -1.21, "HSE06-D3(BJ)": -0.93, "ωB97M-V": -1.07, "spread": "0.42 eV (48%)"}, "vibrations": "estimated", "desorption": {"log10_prefactor_per_second_at_250_C": 19.1, "log10_rate_constant_per_second": {"r²SCAN+rVV10": [9.9, 11.7, 12.9], "rev-vdW-DF2": [11.0, 12.5, "at once"], "optB88-vdW": [6.0, 8.5, 10.2], "HSE06-D3(BJ)": [9.4, 11.3, 12.5], "ωB97M-V": [7.7, 9.9, 11.3], "spread": [5.0, 4.0, null]}}}, "fastest_reaction_by_r²SCAN+rVV10_at_250_C": {"equation": "O–H* + HfCp(NMe₂)₃ → O–Hf(C₅H₅)(NMe₂)₂* + HNMe₂", "sort": "exchange of its NMe₂ with the face's O–H", "lengths_at_its_top_Å": {"O–H, parting": 1.68, "H–N, forming": 1.05, "Hf–O, forming": 3.0}, "reaction_energy_with_the_by_product_in_the_gas_eV": {"r²SCAN+rVV10": -0.23, "rev-vdW-DF2": -0.05, "optB88-vdW": -0.48, "HSE06-D3(BJ)": -0.28, "ωB97M-V": -0.57, "spread": "0.52 eV (226%)"}, "desorption_barrier_of_the_by_product_eV": "The products lie under 0.1 eV higher apart than where the path ended, which may be a strained state.", "vibrations": "calculated and estimated", "log10_prefactor_per_second_at_250_C": 9.6, "notes_on_the_results": {"doubts": ["The search met a form of the layer that lies 0.32 eV below the one that it was given, and its energies count from that."]}}, "notes_on_the_results": {"doubts": ["The search met a form of the layer that lies 0.32 eV below the one that it was given, and its energies count from that."]}}}, "precursor_on_a_layer_with_one_molecule_missing": {"Cu(111)": {"cell": "1.48 nm², with 140 atoms in the slab and its layer, 2×2 k-points and a cutoff of 540 eV", "not_searched": ["No further reaction was searched, since in the learned potential the precursor reacts freely with the face itself."], "whole_molecule": {"held_by": "no bond or hydrogen bond, going by distances", "shortest_distances_Å": {"its H to the face's Cu": 2.2}, "height_of_its_Hf_above_the_undisturbed_layer's_highest_heavy_atom_Å": -0.9, "bader_charge_of_the_bound_molecule_e": -0.05, "binding_energy_eV": {"r²SCAN+rVV10": -1.43, "rev-vdW-DF2": -1.2, "optB88-vdW": -1.58, "spread": "0.38 eV (27%)"}, "vibrations": "estimated", "desorption": {"log10_prefactor_per_second_at_250_C": 19.1, "log10_rate_constant_per_second": {"r²SCAN+rVV10": [3.4, 6.4, 8.5], "rev-vdW-DF2": [6.1, 8.6, 10.3], "optB88-vdW": [1.6, 5.0, 7.2], "spread": [4.5, 3.6, 3.1]}}}, "fastest_reaction_by_r²SCAN+rVV10_at_250_C": {"equation": "HfCp(NMe₂)₃ → C₁₁H₂₂HfN₃* + H*, by C–H scission", "doubts": ["Some of these results are doubtful; see the notes after them."], "sort": "scission of one of its C–H bonds", "lengths_at_its_top_Å": {"C–H, parting": 1.84}, "reaction_energy_eV": {"r²SCAN+rVV10": -0.94, "rev-vdW-DF2": -0.71, "optB88-vdW": -1.03, "spread": "0.32 eV (34%)"}, "vibrations": "estimated", "log10_prefactor_per_second_at_250_C": 13.0, "notes_on_the_results": {"doubts": ["By r²SCAN+rVV10 at 250 °C its H could return within a second, so its rate holds only if that H is carried off.", "Its product has a HfC₁₁H₂₂N₃ with no bond to the face or the layer. Whether that would stay wasn't calculated.", "The search moved inhibitors by up to 2.6 Å across the face, and the energies include that. No barrier to those moves was calculated, so the layer may block more than this shows."]}}}, "SiO₂": {"note": "These take the layer as given, though r²SCAN+rVV10 doesn't show it to stay at 150 °C.", "cell": "1.45 nm², with 131 atoms in the slab and its layer, 1×1 k-points and a cutoff of 540 eV", "not_searched": ["The clean face's reaction O–H* + HfCp(NMe₂)₃ → O–Hf(NMe₂)₃* + CpH wasn't searched here."], "whole_molecule": {"held_by": "no bond or hydrogen bond, going by distances", "shortest_distances_Å": {"its H to the face's O": 2.25}, "height_of_its_Hf_above_the_undisturbed_layer's_highest_heavy_atom_Å": -0.2, "bader_charge_of_the_bound_molecule_e": 0.02, "binding_energy_eV": {"r²SCAN+rVV10": -1.05, "rev-vdW-DF2": -0.93, "optB88-vdW": -1.33, "HSE06-D3(BJ)": -1.12, "ωB97M-V": -1.13, "spread": "0.40 eV (38%)"}, "vibrations": "estimated", "desorption": {"log10_prefactor_per_second_at_250_C": 19.1, "log10_rate_constant_per_second": {"r²SCAN+rVV10": [7.9, 10.1, 11.5], "rev-vdW-DF2": [9.4, 11.3, 12.5], "optB88-vdW": [4.5, 7.4, 9.2], "HSE06-D3(BJ)": [7.1, 9.4, 10.9], "ωB97M-V": [7.0, 9.3, 10.9], "spread": [4.9, 3.9, 3.3]}}}, "other_reactions": [{"equation": "[C₁₁H₁₉O₂]* + HfCp(NMe₂)₃ → NMe₂* + [C₁₁H₁₉O₂]Hf(C₅H₅)(NMe₂)₂*, where the inhibitor's group is in square brackets, and the product has changes beyond this equation (1 N–H bond formed with the surface's H)", "doubts": ["Some of these results are doubtful; see the notes after them."], "r²SCAN+rVV10": {"reaction_energy_eV": -2.13}, "notes_on_the_results": {"doubts": ["Its saddle wasn't followed down to the reactants and the products.", "Other bonds changed too, or an inhibitor was pushed up, and the energies include that."]}}, {"equation": "HfCp(NMe₂)₃ → its products* (H–N formed)", "doubts": ["Some of these results are doubtful; see the notes after them."], "r²SCAN+rVV10": {"reaction_energy_eV": -1.8}, "notes_on_the_results": {"doubts": ["No barrier was found.", "At 250 °C its product mostly falls back.", "That nothing hinders its way from the gas is the learned potential's finding alone.", "Other bonds changed too, or an inhibitor was pushed up, and the energies include that."]}}]}}, "comparison": {"about": "These are calculated steps on ideal slabs, and no forecast of whether or where a film grows, even where the methods agree. A rule that we built on such steps called 22 of 50 published cases of selective deposition rightly (44%), where always saying “no selectivity” gets 25. What follows comes from the same states as the rates above. The precursor's uptake is how often an empty site gains it for at least a second. Where the bound molecule stays that long, every collision is assumed to count, less any that a calculated saddle before that state turns back. Otherwise it's the collisions times the chance of its likeliest reaction that leaves its central atom there. It has a range where a product can fall back or carry that atom off, or where the whole molecule, if it ignored its neighbours, would fill most sites but leaves within a second, as the further step that uses that state up takes a second or no time. Where r²SCAN+rVV10 has a by-product leave within that second, its calculated exit is the further step, and gives no range. By our own criterion the inhibitor stays where a lone molecule takes the layer's form within 100 s at 100 Pa, and then can't return to the gas within a second. A form that loses an H to a metal, or an acidic one to a bare metallic nitride's N or a metal's adsorbed O (whose hop to the metal is assumed), stays instead unless it's over 0.2 eV uphill in free energy, with that H adsorbed or gone as H₂ at 0.1 Pa, and always where we lack the H's energy. The layer is then taken to be complete, unless heat removes one of its molecules, or takes one over the top of a scission on a metal (other than a β hydrogen's), within a second, which may only thin it, and the precursor then has no rate. Nor has it where a form that wouldn't last crosses such a top, or loses one of two fragments other than H, sooner than it returns to the gas. Otherwise, where no form stays the surface is taken to be clean, though a few molecules may still break there, and where only another form does, whose layer wasn't calculated, the precursor has no rate. A layer is full by our own cut-off on what a further molecule gains, and a missing molecule's site is as it was before the inhibitor came. Further bonds, cross-links and reactions of a molecule's leftover ligands are left out, and only a few sorts of loss were searched. A form that has given off a by-product is assumed not to return, though on a hydroxylated oxide it might, by taking a neighbouring OH's proton.", "the_inhibitor's_fate": {"Cu(111)": {"note": "These leave out its decomposition, which has no calculated rate.", "r²SCAN+rVV10": ["stays unless it decomposes", "stays unless it decomposes", "stays unless it decomposes"], "rev-vdW-DF2": ["reacts too slowly to stay", "doesn't stay", "doesn't stay"], "optB88-vdW": ["stays unless it decomposes", "stays unless it decomposes", "stays unless it decomposes"]}, "SiO₂": {"r²SCAN+rVV10": ["reacts too slowly to stay", "stays but may not fill its layer", "stays but may not fill its layer"], "rev-vdW-DF2": ["reacts too slowly to stay", "reacts too slowly to stay", "reacts too slowly to stay"], "optB88-vdW": ["reacts too slowly to stay", "stays", "stays"], "HSE06-D3(BJ)": ["reacts too slowly to stay", "stays", "stays but may not fill its layer"], "ωB97M-V": ["reacts too slowly to stay", "stays", "stays"]}}, "log10_of_the_precursor's_uptake_on_Cu(111)_over_that_on_SiO₂": {"without the inhibitor": {"r²SCAN+rVV10": [0.0, -0.1, -0.8], "rev-vdW-DF2": [-1.6, -2.5, -3.1], "optB88-vdW": [-0.1, -0.8, -1.6], "spread": [1.6, 2.4, 2.3]}}, "at_250_C": {"the inhibitor": "By r²SCAN+rVV10, on Cu(111) the inhibitor stays unless it decomposes, and on SiO₂ it stays but may not fill its layer. On Cu(111) the layer's form lasts only if the H that it loses is carried off. On Cu(111) H₂O removes a better-held molecule of the layer in about 10^0 s (C₁₁H₁₉O₂* + H₂O → Hthd + OH*, +0.7 eV). What that leaves can differ from the calculated gap. On Cu(111) no rate is given for the layer's loss by heat. On SiO₂ the full layer's free energy is up to 0.3 eV a cell above that of 1 of its 2 molecules, with its by-product at 0.1 Pa, so it may not fill. By rev-vdW-DF2, on Cu(111) it doesn't stay. By rev-vdW-DF2, on SiO₂ it reacts too slowly to stay.", "without the inhibitor": "By r²SCAN+rVV10, on Cu(111) the precursor is taken up by reacting (HfCp(NMe₂)₃ → C₁₁H₂₂HfN₃* + H*, by C–H scission), at about 10^4 s⁻¹. On Cu(111) that holds only if the H that it loses doesn't return, which is unlikely unless it reacts further, as the step is uphill in free energy even with that H gone as H₂. On SiO₂ the precursor is taken up by reacting (O–H* + HfCp(NMe₂)₃ → O–Hf(C₅H₅)(NMe₂)₂* + HNMe₂), at about 10^4 s⁻¹. Its calculated uptake is within tenfold on the two by r²SCAN+rVV10 and optB88-vdW, but at least tenfold faster on SiO₂ by rev-vdW-DF2. It's over 1 s⁻¹ on both by all 3 methods."}}}